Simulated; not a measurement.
{"formula": "RbVO2(SO4)·3H2O", "space_group": "P2_1", "property": "spin–orbit splittings at the band edges", "method": {"name": "r²SCAN with spin–orbit coupling", "program": "dft", "known_error": "In our tests on 11 semiconductors with no atom heavier than tellurium, r²SCAN's split-off energies were typically 5% under the measured ones (in Carrier and Wei, arXiv:cond-mat/0403409), while its gaps are usually too narrow, and its spin splittings have had only one test against measurement (Sakano et al., arXiv:1205.3005)."}, "notes": ["The bands, and so the gap, were made self-consistent with spin–orbit coupling, with no atom moved.", "Coordinates of k are in the reciprocal axes of the conventional cell.", "The remaining notes are on the crystal's structure and ground state.", "In a chromate or an alkali metal's vanadate, the gap in r²SCAN can be too wide, as four were by 15 to 23% in our tests."], "structure": {"cell": {"a": 6.217, "b": 9.854, "c": 6.709, "beta": 108.01}, "sites": [["Rb", "2a", 0.1933, -0.0026, 0.1858], ["V", "2a", 0.1196, 0.3441, 0.3781], ["H", "2a", 0.0259, 0.11, 0.6513], ["H", "2a", 0.191, 0.612, 0.2665], ["H", "2a", 0.2755, 0.5536, 0.6914], ["H", "2a", 0.3176, 0.4204, 0.8173], ["H", "2a", 0.3909, 0.688, 0.0752], ["H", "2a", 0.4663, 0.1974, 0.6925], ["S", "2a", 0.4182, 0.8482, 0.7333], ["O", "2a", 0.0427, 0.2898, 0.1408], ["O", "2a", 0.066, 0.5547, 0.2842], ["O", "2a", 0.1785, 0.2055, 0.5218], ["O", "2a", 0.1829, 0.8759, 0.589], ["O", "2a", 0.2202, 0.4607, 0.6883], ["O", "2a", 0.38, 0.7091, 0.2129], ["O", "2a", 0.4374, 0.3908, 0.3995], ["O", "2a", 0.4447, 0.7032, 0.7822], ["O", "2a", 0.4672, 0.9322, 0.9198]], "relaxed_in": "r²SCAN", "starting_structure": "a calculated one from the Materials Project"}, "values": {"r²SCAN_gap_without_the_coupling_eV": 3.3, "r²SCAN_gap_with_the_coupling_eV": 3.3, "valence_top_at": "near k = (0.17, 0, −0.5)", "conduction_bottom_at": "zone-boundary point k = (0.5, 0, 0)", "valence_spin_splitting_meV": 3, "conduction_spin_splitting_meV": 0, "conduction_spin_splitting_coefficient_α_eV_Å": "under 0.05"}, "ground_state": {"method": "r²SCAN", "program": "dft", "energy_above_hull_meV_per_atom": 4, "magnetic_order": "none"}, "notes_on_the_results": {"notes": ["Without the coupling, neither edge is a threefold level that lies clear of the other bands, so no split-off energy is given.", "Spins at the valence edge: the band's two branches lie 3.4 meV apart. The edge lies 0.177 Å⁻¹ from the zone-boundary point k = (0, 0, 0.5), where time reversal makes them meet, and 16 meV higher than the band there. That is more than the splitting, so the edge has been moved by something else, and no linear coefficient describes it. Close to that point the band's branches part by 2αk, with α of 0.05 eV Å along [3 0 1] and next to nothing across it, which doesn't count as the edge's.", "Spins at the conduction edge: the band's two branches lie within 1 meV of each other. Near the zone-boundary point k = (0.5, 0, 0) they have no splitting that is linear in k, or one with a coefficient under 0.05 eV Å. The fit gives about 0.022, which is too small to be resolved here."]}, "run_times": {"this_property": ["r²SCAN+SOC single point with band energies (36 atoms, 24 k-points, with a search for the band edges over many further k-points): 2.1 min on 16 vCPUs (AMD EPYC)."]}}